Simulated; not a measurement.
{"formula": "Zr2Cu2In", "space_group": "P4_2/mnm", "property": "relaxed structure and formation energy", "method": {"name": "r²SCAN", "program": "dft", "known_error": "On alloys and other crystals with few anions or none in our tests, it missed measured formation enthalpies by 0.05 eV per atom and volumes by 1.5% on average. Its competing phases and elements may have used one too. Put on one zero, their energies agreed within 0.13 meV per atom in nine of ten, but about one magnetic run in fifty ended in another state."}, "notes": ["A learned potential took the relaxation's first steps, and DFT finished it. No distortion of lower symmetry was looked for, except any that an order of spins or orbitals brings, so the crystal may be unstable against one.", "The hull is built from a list of measured and predicted phases of these elements, in the same method. Most of those were relaxed by a learned potential and then loosely by DFT, which in a few left the potential's cell as it was.", "In our tests the cohesive energies of 22 transition metals missed by 0.4 eV per atom on average, and a compound carries its elements' errors in proportion.", "The states at the Fermi level are averaged over about 0.1 eV.", "A label such as Zr1 counts that element's sites, in the structure's order.", "The formation energy is relative to ω-Zr (lower in r²SCAN than its usual form), fcc Cu and tetragonal In.", "Our list of phases has no other structure of this formula, so none was compared."], "caution": "Some of these results are doubtful; see the notes after them.", "values": {"formation_energy_eV_per_atom": -0.344, "energy_above_hull_meV_per_atom": 0, "cohesive_energy_eV_per_atom": 4.66, "band_gap_eV": 0.0, "states_at_fermi_level_per_eV_per_atom": 0.41, "unenhanced_sommerfeld_coefficient_mJ_per_K2_per_mol_of_atoms": 0.96, "density_g_per_cm3": 7.9, "volume_Å3_per_atom": 17.84, "magnetic_order": "ferromagnetic", "kind_of_order_is_decided_in_this_method": false, "net_moment_μB_per_formula_unit": 0.8, "dimensions_of_bonding": 3, "is_polar": false, "nearest_neighbours_Å": {"Cu–Cu": 2.51, "Zr–Cu": 2.69, "Cu–In": 2.88}, "neighbours": {"Zr1": "6 Cu (2 at 2.69 and 4 at 2.85 Å), 5 Zr (1 at 3.09, 2 at 3.45 and 2 at 3.50 Å) and 4 In at 3.23 Å", "Zr2": "6 Cu (4 at 2.71 and 2 at 2.78 Å), 4 In at 3.13 Å and 4 Zr (2 at 3.45 and 2 at 3.50 Å)", "Cu": "2 Cu at 2.51 and 2.76 Å, 6 Zr at 2.69 to 2.85 Å and 2 In at 2.88 Å", "In": "4 Cu at 2.88 Å, 8 Zr (4 at 3.13 and 4 at 3.23 Å) and 2 In at 3.42 Å"}, "lowest_mixture_of_other_formulas": [{"formula": "Zr3Cu8", "space_group": "Pnma", "share_of_atoms": 0.55, "formation_energy_eV_per_atom": -0.181, "structure_is_from": "the Materials Project"}, {"formula": "ZrIn", "space_group": "P4/mmm", "share_of_atoms": 0.25, "formation_energy_eV_per_atom": -0.434, "structure_is_from": "the Materials Project"}, {"formula": "Zr5In3", "space_group": "I4/mcm", "share_of_atoms": 0.2, "formation_energy_eV_per_atom": -0.375, "structure_is_by_analogy": true}], "energy_above_that_mixture_meV_per_atom": -61}, "structure": {"cell": {"a": 7.221, "c": 6.842}, "sites": [["Zr", "4f", 0.1512, 0.1512, 0], ["Zr", "4g", 0.3079, 0.6921, 0], ["Cu", "8j", 0.3772, 0.3772, 0.2019], ["In", "4d", 0, 0.5, 0.25]], "relaxed_in": "r²SCAN", "before_relaxation": {"source": "a calculated one from the Open Quantum Materials Database", "space_group": "P4_2/mnm", "cell": {"a": 7.258, "c": 6.825}, "sites": [["Zr", "4f", 0.1514, 0.1514, 0], ["Zr", "4g", 0.3058, 0.6942, 0], ["Cu", "8j", 0.3772, 0.3772, 0.2025], ["In", "4d", 0, 0.5, 0.25]]}}, "notes_on_the_results": {"notes": ["The relaxed crystal is itself among the listed phases, one from OQMD.", "The magnetic order is undecided, since the lowest states are too close to rank with confidence. DFT often gives a metal weak moments that the real one lacks, so this one's may not be real."]}, "run_times": {"relaxation_and_ground_state": ["r²SCAN single point, 2 runs (20 atoms): 20 s (128 k-points, light settings) and 35 s (36 k-points, spin-polarised) on 4 vCPUs (AMD EPYC).", "r²SCAN single point, 13 runs (spin-polarised): from 16 s (20 atoms, 128 k-points, light settings) to 3.0 min (80 atoms, 32 k-points, light settings) on 16 vCPUs (AMD EPYC), summing to 12 min.", "r²SCAN relaxation, 2 runs (spin-polarised, 4 steps): 28 s (20 atoms, 108 k-points) and 91 s (40 atoms, 128 k-points) on 16 vCPUs (AMD EPYC).", "r²SCAN single point, 2 runs (40 atoms, spin-polarised, light settings): 94 s (64 k-points) and 2.9 min (4×4×4 k-mesh) on 16 vCPUs (AMD EPYC).", "r²SCAN single point with band energies (20 atoms, 256 k-points, bands at 88 k-points, spin-polarised): 48 s on 16 vCPUs (AMD EPYC).", "Together these used 5.3 vCPU-hours."]}}